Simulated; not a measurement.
{"material": "Fd-3m SrPd₂(100) on Fm-3m Co(100)", "family": "joints between two conductors", "design": {"substrate": "Co Fm-3m", "film": "SrPd2", "fit": 1}, "method": "One abrupt interface between two stoichiometric slabs in vacuum, at 0 K, with the film strained to the substrate. Indices are on the axes of each space group's standard setting. Each crystal was relaxed beforehand in r²SCAN+rVV10 in VASP. The learned potential PET-MAD ranked its faces and endings, and with D3 chose the arrangement, and but for magnetic metals and some other magnets set the film's thinning and inner displacements and each slab's far face, which DFT holds as they are. r²SCAN+rVV10 in our DFT code (PAW, 480 eV, dipole correction) relaxed up to 6 Å on each side of the interface, and the same atoms of each slab alone, for up to three pairs of endings. The values are those of the pair with the highest work of separation less the cost of its two cuts, which is the potential's less what the bare slabs gain in DFT.", "check_against_measurements": {"summary": "The works were compared with published values for 30 pairs. The 6 pairs of solid elements, whose values rest on estimated surface energies, were 0.27 J/m² off (root mean square), but the 24 of a metal on a carbide, nitride or boride, mostly measured as liquid drops and then raised by 28% (the median by which the solid metals' calculated surface energies exceed their liquids' measured surface tensions), were 1.3 J/m² too high on average, and their differences hardly beat predicting none (1.15 against 1.26 J/m²). The work functions of 41 faces, nearly all of elements, were 0.31 eV off, and 0.11 eV too low on average. Works between other compounds, and the distance, are unchecked. About a fifth of the library was added after this comparison: most of its magnets, ordered alloys and semimetals, every crystal of over 24 atoms, and those with Pr, Nd or a noble gas.", "properties": {"work of separation": {"bar": "missed, with an error in a change of 1.18 J/m², against a bar of 0.45 and 1.44 for predicting no change", "least_change_taken_as_resolved": "1.45 J/m²"}, "contact potential": {"bar": "missed, with an error in a change of 0.41 eV, against a bar of 0.30 and 0.82 for predicting no change", "least_change_taken_as_resolved": "0.45 eV"}}}, "warnings": ["Nothing tests how far the two crystals would react in time, or whether this interface could be grown. Other faces, endings or oxygen contents can give very different values."], "substrate": {"formula": "Co", "space_group": "Fm-3m", "lattice_lengths_A": [3.502, 3.502, 3.502], "face": "(100)", "cells_in_the_ending": 1, "outer_planes_before_relaxing": "Co, Co at 1.8 Å", "bare_work_function_eV": 4.47}, "film": {"formula": "SrPd2", "space_group": "Fd-3m", "lattice_lengths_A": [7.834, 7.834, 7.834], "face": "(100)", "cells_in_the_ending": 1, "outer_planes_before_relaxing": "Pd₂, Sr at 1.0 Å, Pd₂ at 2.0 Å, Sr at 2.9 Å", "on_the_relaxed_bare_face": "each element's outermost atom lies at a depth of 0.0 Å for Pd and 0.3 Å for Sr", "note": "The lattice lengths are the unstrained crystal's, and the bare levels the strained film's.", "bare_work_function_eV": 3.84}, "fit": "1 cell of SrPd₂(100) on 5 of Co(100), with [01-1] along [01-3], in 30.7 Å² and 53 atoms; the film is strained by +0.0% and +0.0% in the plane and +0.1% along its normal", "values": {"work_of_separation_J_per_m2": 2.68, "shortest_distance_across_A": 2.49, "contact_potential_eV": -0.63}, "standard_errors": {}, "definitions": {"work_of_separation_J_per_m2": "The energy to part the interface into two relaxed slabs, with the film still strained.", "shortest_distance_across_A": "The shortest distance between an atom of the substrate and one of the film.", "contact_potential_eV": "The film's work function less the substrate's, on the bare faces that join."}, "search": ["the learned potential PET-MAD, with D3's dispersion, relaxed 30 placings of 3 pairs of endings, and has a work of separation of 3.06 J/m² for this one", "SrPd₂ ends, before relaxing and in one cell of its face, in Pd₂, Sr at 1.0 Å, Pd₂ at 2.0 Å, Sr at 2.9 Å", "the potential has no spin, and was given Ni in place of Co", "in the search, ferromagnetic Co kept its bulk's structure throughout"], "other_endings": ["in the same DFT with SrPd₂ ending in Pd, Sr at 1.0 Å, Pd₂ at 2.0 Å, Sr at 2.9 Å (the cut goes through a plane of Pd₂, and leaves it partly filled, with Pd), which ranks 0.68 J/m² behind: contact potential −1.34 eV and work of separation 2.12 J/m², with a bare work function of 3.13 eV for SrPd₂ and Pd–Co nearest across (its joined cell's furthest atom, of Pd, moved 0.21 Å)", "in the same DFT with SrPd₂ ending in Sr, Pd₂ at 1.0 Å, Sr at 2.0 Å, Pd₂ at 2.9 Å, which ranks 0.89 J/m² behind: contact potential −1.98 eV and work of separation 1.79 J/m², with a bare work function of 2.49 eV for SrPd₂ and Pd–Co nearest across (its joined cell's furthest atom, of Sr, moved 0.55 Å)"], "bonding": "shortest distance across 2.49 Å (Pd–Co, the film's atom first); contacts within 1.17 times their covalent radii and 0.7 Å of both atoms' shortest: Pd–Co 26.1 per nm² at 2.49–2.94 Å, Sr–Co 6.5 per nm² at 3.23–3.26 Å", "structure": {"cell_A": [[2.476, 4.953, 0.0], [-4.953, 2.476, 0.0], [0.0, 0.0, 38.4]], "symbols": "Co Co Co Co Co Co Co Co Co Co Co Co Co Co Co Co Co Co Co Co Co Co Co Co Co Co Co Co Co Co Co Co Co Co Co Sr Pd Pd Sr Pd Pd Sr Pd Pd Sr Pd Pd Sr Pd Pd Sr Pd Pd", "substrate_atoms": 35, "positions_from_the_learned_potential_A": [[-2.48, 2.48, 7.62], [-1.24, 3.71, 9.37], [-2.48, 2.48, 11.12], [-1.24, 3.71, 12.88], [-2.48, 2.48, 14.63], [-1.24, 3.71, 16.38], [-2.48, 2.48, 18.13], [-2.48, 4.95, 7.62], [-1.24, 6.19, 9.37], [-2.48, 4.95, 11.12], [-1.24, 6.19, 12.88], [-2.48, 4.95, 14.63], [-1.24, 6.19, 16.38], [-2.48, 4.95, 18.13], [0.0, 0.0, 7.62], [-3.71, 3.71, 9.37], [0.0, 0.0, 11.12], [-3.71, 3.71, 12.88], [0.0, 0.0, 14.63], [-3.71, 3.71, 16.38], [0.0, 0.0, 18.13], [0.0, 2.48, 7.62], [1.24, 3.71, 9.37], [0.0, 2.48, 11.12], [1.24, 3.71, 12.88], [0.0, 2.48, 14.63], [1.24, 3.71, 16.38], [0.0, 2.48, 18.13], [0.0, 4.95, 7.62], [-1.24, 1.24, 9.37], [0.0, 4.95, 11.12], [-1.24, 1.24, 12.88], [0.0, 4.95, 14.63], [-1.24, 1.24, 16.38], [0.0, 4.95, 18.13], [-3.66, 4.98, 30.78], [-3.63, 1.87, 29.68], [-1.23, 0.66, 29.68], [-1.19, 3.74, 28.64], [-4.28, 3.75, 27.8], [-3.05, 6.21, 27.8], [-2.43, 1.26, 26.75], [0.05, 3.12, 25.81], [-2.43, 4.36, 25.81], [-4.9, 2.5, 24.79], [-0.56, 4.97, 23.86], [-1.82, 2.52, 23.86], [-3.68, 4.97, 22.88], [-1.2, 6.79, 21.95], [-1.17, 0.7, 21.95], [-1.19, 3.76, 20.7], [-4.12, 3.67, 20.08], [1.74, 3.78, 20.11]], "relaxed_positions_A": [[-2.48, 2.48, 7.62], [-1.24, 3.71, 9.37], [-2.48, 2.48, 11.12], [-1.24, 3.71, 12.88], [-2.47, 2.48, 14.62], [-1.24, 3.72, 16.38], [-2.5, 2.47, 18.09], [-2.48, 4.95, 7.62], [-1.24, 6.19, 9.37], [-2.48, 4.95, 11.12], [-1.24, 6.19, 12.88], [-2.47, 4.96, 14.62], [-1.23, 6.18, 16.37], [-2.47, 4.94, 18.09], [0.0, 0.0, 7.62], [-3.71, 3.71, 9.37], [0.0, 0.0, 11.12], [-3.71, 3.71, 12.88], [0.0, 0.0, 14.62], [-3.7, 3.73, 16.36], [0.0, 0.01, 17.98], [0.0, 2.48, 7.62], [1.24, 3.71, 9.37], [0.0, 2.48, 11.12], [1.24, 3.71, 12.88], [-0.0, 2.48, 14.62], [1.23, 3.71, 16.36], [0.01, 2.5, 18.09], [0.0, 4.95, 7.62], [-1.24, 1.24, 9.37], [0.0, 4.95, 11.12], [-1.24, 1.24, 12.88], [0.0, 4.95, 14.62], [-1.24, 1.26, 16.37], [0.04, 4.96, 18.09], [-3.66, 4.98, 30.83], [-3.63, 1.87, 29.74], [-1.23, 0.66, 29.74], [-1.19, 3.74, 28.69], [-4.28, 3.75, 27.85], [-3.05, 6.21, 27.85], [-2.43, 1.26, 26.8], [0.05, 3.12, 25.86], [-2.43, 4.36, 25.86], [-4.91, 2.5, 24.85], [-0.56, 4.96, 23.91], [-1.82, 2.52, 23.91], [-3.67, 4.98, 22.93], [-1.21, 6.78, 21.99], [-1.18, 0.7, 21.99], [-1.2, 3.74, 20.81], [-4.15, 3.64, 20.05], [1.74, 3.81, 20.07]], "largest_force_eV_per_A": 0.031}, "run_times": ["structure search with the learned potential PET-MAD and D3 (53 atoms): 118 s on 16 vCPUs (AMD EPYC).", "r²SCAN+rVV10 relaxation of a slab in our DFT code, 7 runs (18 to 53 atoms): 20 to 1,216 s each on 16 vCPUs (AMD EPYC, Intel Xeon).", "r²SCAN+rVV10 single point of a slab in our DFT code, 7 runs (18 to 53 atoms): 16 to 742 s each on 16 vCPUs (AMD EPYC, Intel Xeon)."]}